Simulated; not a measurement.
{"formula": "KDyGe2O6", "space_group": "C2/c", "property": "refractive index and optical absorption", "method": {"name": "r²SCAN by independent particles, moved to HSE06's gap, without excitons, local fields, phonons or spin–orbit coupling", "program": "our DFT code", "known_error": "We have no test with 4f electrons held in the core, and in our tests on 54 other crystals with direct gaps over 1.2 eV, it missed the refractive index measured below the gap by 3% on average."}, "notes": ["The 4f electrons of Dy are held in the core, so every transition from or to them is missing, and the real crystal can absorb light below these onsets.", "The remaining notes are on the crystal's structure and ground state.", "Dy is calculated as trivalent, with its 4f electrons held in the core, so their moment and levels are left out. Its PAW file is pslibrary's, regenerated with an added f projector that was set by agreement with VASP.", "The gap in r²SCAN is usually too narrow, but the 4f levels that are left out, above all Pr's and Tb's, can really lie inside a wide gap, and make the real one narrower still."], "structure": {"cell": {"a": 10.556, "b": 9.882, "c": 5.676, "beta": 103.88}, "sites": [["K", "4e", 0, 0.1806, 0.25], ["Dy", "4e", 0, 0.6094, 0.25], ["Ge", "8f", 0.2169, 0.0863, 0.7823], ["O", "8f", 0.1134, 0.4284, 0.1371], ["O", "8f", 0.1531, 0.0159, 0.0197], ["O", "8f", 0.1486, 0.2436, 0.7149]], "relaxed_in": "r²SCAN", "starting_structure": "a calculated one from the Open Quantum Materials Database"}, "values": {"refractive_index_at_long_wavelengths": 1.72, "electronic_permittivity": 2.97, "refractive_index_at_589_nm": 1.74, "refractive_index_at_589_nm_by_polarisation": {"at 14° from c": 1.72, "along b": 1.75, "at 28° from a": 1.76}, "birefringence_at_long_wavelengths": 0.038, "birefringence_at_589_nm": 0.039, "abbe_number": 52, "onset_of_direct_absorption_at_1_per_μm_eV": 5.75, "onset_above_band_gap_eV": 0.31, "onset_of_direct_absorption_at_10_per_μm_eV": 6.46, "direct_absorption_at_589_nm_per_μm": 0, "efficiency_of_an_ideal_solar_cell_0.5_μm_thick_by_direct_absorption_percent": 0.0}, "ground_state": {"method": "r²SCAN", "program": "our DFT code", "energy_above_hull_meV_per_atom": 0, "magnetic_order_without_4f_moments": "none"}, "notes_on_the_results": {"notes": ["Every transition is moved up by 1.14 eV, which makes the least direct gap 5.44 eV, as in HSE06. That is also its band gap.", "The transition across r²SCAN's least direct gap, at Γ, is weak: its Kane energy 2|p|²/m is 0.36 eV, as a mean over polarisations. The first transition at that point whose mean Kane energy is 1 eV or more lies 0.53 eV higher.", "Direct absorption that is under 1 per μm, but can still matter in a thick piece, begins at the least direct gap of 5.44 eV.", "Some polarisation reaches 1 per μm at 5.56 eV, and at 5.83 eV all of them do, a spread of 0.27 eV. The first polarisation lies at 19° from c and the last at 10° from a, 47° apart.", "Up to 12 eV, the mean ε₂, smoothed by 0.1 eV, has peaks of 3.6 at 9.2 eV and 3.0 at 11.3 eV.", "The onsets share the error of HSE06's gap. In our tests on crystals other than halides to which it gave 4 to 6 eV, HSE06 missed 14 measured band gaps by 0.4 eV on average, nearly always too narrow, and 28 edges of absorption by as much, either way."]}, "run_times": {"this_property": ["Our DFT code, HSE06 single point with band energies (20 atoms, 24 k-points, bands at 4 k-points): 58 s on 16 vCPUs (AMD EPYC).", "Our DFT code, r²SCAN single point with independent-particle optics (20 atoms, 60 k-points, 156 bands, k·p interpolation between the k-points): 3.2 min on 4 vCPUs (Intel Xeon).", "Our DFT code, r²SCAN single point with independent-particle optics (20 atoms, 60 k-points, 1 k-point for the optics, 46 empty bands): 55 s on 4 vCPUs (Intel Xeon).", "Together these used 32 vCPU-minutes."]}}